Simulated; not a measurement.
{"formula": "ZnIn2Se4", "space_group": "I-4", "property": "surface energy and band edges", "of": {"face": "(0 0 1)", "terminations": ["In, with 2 Se at 1.37 Å beneath it as cut", "2 Se, with ZnIn at 1.52 Å beneath it as cut"]}, "method": {"name": "r²SCAN+rVV10 on a slab", "program": "dft"}, "notes": ["The cut breaks 6.2 In–Se (2.60 Å) bonds per nm², for the two new faces together.", "The slab's two sides differ, so its energy and stress are their means, and any pair of numbers is in the order of the terminations.", "The slab is bare and stoichiometric. A learned potential (PET-OMat) chose its cut.", "The remaining notes are on the crystal's structure and ground state.", "The gap in r²SCAN+rVV10 is typically 20 to 30% too narrow, by our tests."], "caution": "Some of these results are doubtful; see the notes after them.", "structure": {"cell": {"a": 5.702, "c": 11.535}, "sites": [["Zn", "2a", 0, 0, 0], ["In", "2b", 0, 0, 0.5], ["In", "2c", 0, 0.5, 0.25], ["Se", "8g", 0.2153, 0.2635, 0.8685]], "relaxed_in": "r²SCAN+rVV10", "starting_structure": "a measured one from the Crystallography Open Database", "slab": {"atoms": 28, "thickness_A": 23.1, "surface_cell": {"a": 5.7, "b": 5.7, "gamma": 90.0}}}, "values": {"mean_surface_energy_J_per_m2": null, "ionisation_energy_eV": null, "electron_affinity_eV": null}, "ground_state": {"method": "r²SCAN+rVV10", "program": "dft", "energy_above_hull_meV_per_atom": 0, "magnetic_order": "none"}, "notes_on_the_results": {"notes": ["As cut, the slab has an electric field inside, from a polar cut or from charge that passes between its sides, and it wasn't relaxed. Another termination of this face needn't have one. Such a field tilts a slab's levels, and makes its energy depend on its thickness. So its figures are unreliable, and none is given as a value."], "on_the_method": {"known_error": "None applies, since it gives no value."}}, "run_times": {"this_property": ["The learned potential PET-OMat, first guess at the structure, which DFT may not use (7 atoms): 10 s on 4 vCPUs (AMD EPYC).", "The learned potential PET-OMat, screening and relaxations of candidate slabs, 4 runs (at most 128 atoms): from 44 s (1 face) to 4.1 min (14 faces) on 16 vCPUs, summing to 7.1 min.", "r²SCAN+rVV10 single point, 24 runs: from 8 s (14 atoms, 40 k-points) to 2.8 min (56 atoms, 50 k-points, cell with vacuum) on 16 vCPUs, summing to 22 min.", "r²SCAN+rVV10 single point, 5 runs: from 10 s (7 atoms, 72 k-points) to 17 s (7 atoms, 80 k-points) on 4 vCPUs (AMD EPYC), summing to 66 s.", "r²SCAN+rVV10 relaxation in a fixed cell, 6 runs (cell with vacuum): from 27 s (28 atoms, 6 k-points, 5 steps) to 2.3 min (84 atoms, 4 k-points, 8 steps) on 16 vCPUs (AMD EPYC), summing to 6.8 min.", "r²SCAN+rVV10 single point with band energies, 3 runs (cell with vacuum): from 78 s (42 atoms, 8 k-points, bands at 18 k-points) to 3.8 min (84 atoms, 6 k-points, bands at 14 k-points) on 16 vCPUs (AMD EPYC), summing to 7.3 min.", "r²SCAN+rVV10 single point with band energies, 2 runs (7 atoms, bands at 1 k-point): 9 s (75 k-points) and 10 s (4×4×4 k-mesh) on 4 vCPUs (AMD EPYC).", "HSE06 single point, 4 runs: from 18 s (7 atoms, 75 k-points) to 3.4 min (56 atoms, 4 k-points, cell with vacuum) on 16 vCPUs, summing to 9.0 min.", "Together these used 14 vCPU-hours.", "These runs were for 7 cuts of its faces together."]}}